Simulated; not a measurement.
{"material": "A free film of monoclinic (P2₁/c) Hf0.5Zr0.5O2 with (011) faces, 6 layers of cations thick, at its crystal's own lattice, bare", "series": ["A free film of monoclinic (P2₁/c) Hf0.5Zr0.5O2 with (011) faces, at its crystal's own lattice, bare. What changes is the thickness.", "A free film of a compound in the phase monoclinic (P2₁/c) with (011) faces, 6 layers of cations thick, at its crystal's own lattice, bare. What changes is the compound.", "A free film of Hf0.5Zr0.5O2 with faces that come from the fluorite cube's {110}, 6 layers of cations thick, at its crystal's own lattice, bare. What changes is the phase and its face."], "method": "Plane-wave PAW DFT in VASP 6.6.1, with static nuclei and a 600 eV cutoff, on a neutral periodic film of Zr6Hf6O24 with 14 Å of vacuum and a dipole correction. It was cut from the crystal's r²SCAN+rVV10 structure (indexed on a cell of 5.107, 5.209 and 5.268 Å at 90.0°, 99.2° and 90.0°), with a face of 5.107 × 7.409 Å at 83.5°. Hf and Zr fill alternate planes, which cross the film. Energies are on a 3×1 k-mesh that is shifted off Γ. Levels are on a 2×2 one with Γ, which can miss a band's edge, and so are HSE06's energies, as differences from r²SCAN+rVV10's. One-shot HSE06 is HSE06's energy and levels on r²SCAN+rVV10's orbitals, without self-consistency. There is no vibrational energy, substrate or electrode. The learned potential PET-MAD, with an electrostatic term of ours, relaxed 474 arrangements of a face on 1 cut between the layers of cations, with the inside held, and then 10 whole films. It also relaxed 7 starts made from the forms that like films take at another thickness or strain, in a smaller cell or in a like compound, or from its own with Hf and Zr exchanged. With steps from PET-MAD, r²SCAN+rVV10 relaxed 1 structure. No larger cell was searched, and no other phase unless this film or a like one fell into it. Every atom was free, with no symmetry. The other functionals' values are single points on that structure and on its crystal's. By our own marks, a film keeps its phase if at most a twentieth of its middle layers' bonds break, as few are new, and as vectors they lie within 0.42 Å of the crystal's on average. A bond that moves by over 1.2 Å counts as broken.", "known_errors": ["r²SCAN+rVV10's bare surface energies, as means over Wulff shapes, against 17 measured on oxides, nearly all by calorimetry on powders: 28% off on average (our mark is 25%), and 7 are too large in size; the changes between them are 79% off (mark 50%), and 37 of 49 go the right way. This missed our marks. The measurements disagree too: monoclinic ZrO2 has 3.45 J/m² by its heat of solution (Radha et al., 2009), and 1.93 by that of adsorbing water (Drazin and Castro, 2015).", "r²SCAN+rVV10's shifts of the outer atoms, against 18 from diffraction on TiO2, Al2O3, MgO and ZnO: 64% off on average (our mark is 40%), and 12 are too large in size; 16 of 18 have the right sign. This missed our marks.", "The crystals' ionisation energies in HSE06, one-shot or self-consistent, against 9 from photoemission on oxides and GaN: 7% off on average (our mark is 10%), and 3 are too large in size; the changes between them are 71% off (mark 50%), and 24 of 27 go the right way. This missed our marks.", "A search with twice the effort, from another seed, found a lower form, by over 0.02 J/m², in 0 of 40 bare films that keep their phase. The largest gain was 0.00 J/m², or 0% of their mean surface energy.", "The records give the forms so found, but a film with no such start may have missed as much.", "In PBEsol, Quantum ESPRESSO's energies for each area differ from VASP's by 1.1% on average, in 82 of our bare films.", "On average over the 306 of our bare Hf0.5Zr0.5O2 films that had both, one-shot HSE06 differs from self-consistent HSE06 by 0.2% in the energy for each area, +0.05 eV (+0.6%) in the ionisation energy and +0.13 eV (+2.4%) in the gap."], "thickness_at_the_crystal's_density_nm": 1.1, "r²SCAN+rVV10_phase": "Of the 50 bonds that its middle has as cut, it has broken 0, and it has made 0 new. As vectors they lie 0.09 Å from the crystal's. The coordination there is 6.8. So it keeps its phase.", "energies": {"about": "The film's energy over that of its crystal, for the area of its two faces, so it's their mean.", "surface_energy_J_per_m2": {"r²SCAN+rVV10": 1.882, "r²SCAN": 1.661, "PBEsol": 1.554, "LDA": 1.752, "one-shot HSE06": 1.542, "HSE06": 1.54, "spread_as_percent_of_the_main_value": 18}, "the_compound's_usual_phase": "monoclinic (P2₁/c)", "the_film's_energy_over_that_phase's_crystal_meV_per_cation": {"r²SCAN+rVV10": 735.9, "r²SCAN": 649.6, "PBEsol": 607.6, "LDA": 685.3, "one-shot HSE06": 603.1, "HSE06": 602.1}}, "r²SCAN+rVV10_stress": {"about": "The film's stress beyond its crystal's, as the mean of its two faces. It's positive where a face would shrink, and x is along the cell's first axis.", "surface_stress_N_per_m": {"xx": -1.62, "yy": 1.97, "xy": 0.27}}, "levels_eV": {"the_top's_vacuum_over_the_bottom's": {"r²SCAN+rVV10": 0.0, "r²SCAN": 0.0, "PBEsol": 0.0, "LDA": 0.0, "HSE06": -0.01}, "about_the_edges": "Against the vacuum beside each face. The film's own edges are its last filled and first empty levels, wherever in the film they lie. The crystal's edges are those of the bulk, placed by the mean potential at the middle layers' cations, so they leave out surface states and confinement.", "the_film's_own_edges": {"r²SCAN+rVV10": {"top": {"ionisation_energy": 6.29, "electron_affinity": 2.09}, "bottom": {"ionisation_energy": 6.29, "electron_affinity": 2.09}, "gap": 4.21}, "one-shot HSE06": {"top": {"ionisation_energy": 7.05, "electron_affinity": 1.65}, "bottom": {"ionisation_energy": 7.05, "electron_affinity": 1.65}, "gap": 5.4}, "HSE06": {"top": {"ionisation_energy": 6.96, "electron_affinity": 1.69}, "bottom": {"ionisation_energy": 6.97, "electron_affinity": 1.7}, "gap": 5.27}}, "the_crystal's_edges": {"r²SCAN+rVV10": {"top": {"ionisation_energy": 6.31, "electron_affinity": 2.04}, "bottom": {"ionisation_energy": 6.31, "electron_affinity": 2.04}, "gap": 4.27}, "one-shot HSE06": {"top": {"ionisation_energy": 7.04, "electron_affinity": 1.59}, "bottom": {"ionisation_energy": 7.04, "electron_affinity": 1.59}, "gap": 5.45}, "HSE06": {"top": {"ionisation_energy": 6.96, "electron_affinity": 1.61}, "bottom": {"ionisation_energy": 6.97, "electron_affinity": 1.62}, "gap": 5.35}}, "a_triplet's_energy_over_this_state_in_r²SCAN+rVV10": "about 4.5. "}, "r²SCAN+rVV10_structure": {"about": "Coordinations are Hoppe's effective ones, with their weighted bond lengths. An anion's charge is Bader's, with its hydrogens'. A face's anions are those down to 1.2 Å under its outer layer of cations.", "space_group_within_0.05_A": "P1", "its_cut_leaves_two_like_faces": true, "the_crystal": {"coordination": 6.7, "bond_A": 2.134, "bader_charge_e": 2.66, "anions": ["4 O on 3 cations at 2.09 Å, -1.31 e", "4 O on 4 cations at 2.20 Å, -1.36 e"]}, "layers_of_cations_from_the_top": {"coordination": [5.2, 6.5, 6.8, 6.8, 6.4, 5.3], "bond_A": [2.069, 2.131, 2.133, 2.135, 2.127, 2.07], "bader_charge_e": [2.59, 2.65, 2.66, 2.66, 2.65, 2.59]}, "spacings_between_them_A": [1.27, 2.285, 1.448, 2.303, 1.246], "their_changes_from_the_crystal's_percent": [-17.4, 6.6, -5.8, 7.5, -19.0], "each_face's_anions_and_any_foreign_ones_inside": {"top": ["1 O on 2 cations at 1.98 Å, -1.21 e", "4 O on 3 cations at 2.13 Å, -1.33 e"], "bottom": ["1 O on 2 cations at 1.98 Å, -1.22 e", "4 O on 3 cations at 2.12 Å, -1.32 e"]}, "cell_A": [[5.107, 0.0, 0.0], [0.842, 7.361, 0.0], [0.0, 0.0, 23.7]], "fractional_positions": {"O": "0.3379 0.9932 0.7049; 0.9146 0.6262 0.6999; 0.8357 0.1530 0.6934; 0.3289 0.3542 0.6625; 0.4897 0.6667 0.6509; 0.9981 0.8718 0.6176; 0.8884 0.3834 0.6110; 0.5252 0.0121 0.6049; 0.3989 0.4972 0.5504; 0.0349 0.1272 0.5445; 0.9301 0.6455 0.5384; 0.4313 0.8428 0.5031; 0.5836 0.1624 0.4976; 0.0785 0.3679 0.4621; 0.9761 0.8804 0.4576; 0.6057 0.5115 0.4488; 0.4821 0.9991 0.3956; 0.1219 0.6244 0.3897; 0.0098 0.1411 0.3834; 0.5247 0.3395 0.3487; 0.6847 0.6503 0.3370; 0.1789 0.8609 0.3075; 0.0942 0.3786 0.3019; 0.6686 0.0131 0.2951", "Hf": "0.6906 0.4205 0.6817; 0.1673 0.1223 0.6365; 0.7669 0.9232 0.5382; 0.2424 0.6316 0.4766; 0.8533 0.4143 0.3826; 0.3268 0.1214 0.3225", "Zr": "0.6820 0.8905 0.6803; 0.1563 0.5973 0.6183; 0.7640 0.3788 0.5239; 0.2414 0.0860 0.4632; 0.8405 0.8885 0.3628; 0.3195 0.5881 0.3178"}}, "run_times": ["a crystal's r²SCAN+rVV10 relaxation in VASP, with steps from PET-MAD (12 atoms): 255 s on 16 vCPUs (AMD EPYC).", "a search of the faces with the learned potential PET-MAD, 2 runs (36 atoms): 243 to 461 s each on 16 vCPUs (AMD EPYC).", "a film's r²SCAN+rVV10 relaxation in VASP, with steps from PET-MAD (36 atoms): 554 s on 16 vCPUs (AMD EPYC).", "relaxations with the learned potential PET-MAD, 2 runs (36 atoms): 27 to 31 s each on 8 vCPUs (AMD EPYC).", "a film's single points in VASP, in r²SCAN+rVV10, r²SCAN, PBEsol and the LDA, with Bader's charges by critic2 (36 atoms): 522 s on 16 vCPUs (AMD EPYC).", "a film's r²SCAN+rVV10 single point in VASP, as a triplet (36 atoms): 698 s on 16 vCPUs (Intel Xeon).", "a film's one-shot HSE06 single point in VASP, after one in r²SCAN+rVV10 (36 atoms): 363 s on 16 vCPUs (AMD EPYC).", "a film's HSE06 single point in VASP, after one in r²SCAN+rVV10 (36 atoms): 2,355 s on 32 vCPUs (AMD EPYC).", "a crystal's single points in VASP, in r²SCAN+rVV10, r²SCAN, PBEsol and the LDA, with Bader's charges by critic2 (12 atoms): 194 s on 8 vCPUs (Intel Xeon).", "a crystal's one-shot HSE06 single point in VASP, after one in r²SCAN+rVV10, 2 runs (12 atoms): 210 to 284 s each on 8 vCPUs (AMD EPYC).", "a crystal's HSE06 single point in VASP, after one in r²SCAN+rVV10, 2 runs (12 atoms): 754 to 929 s each on 32 vCPUs (AMD EPYC, Intel Xeon).", "a crystal's single points in VASP, in r²SCAN+rVV10, r²SCAN, PBEsol and the LDA, with Bader's charges by critic2 (12 atoms): 322 s on 16 vCPUs (AMD EPYC)."]}